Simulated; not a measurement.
{"title": "On fluorinated monoclinic ZrO₂(-111), with 18.0 F per nm², AlH(CH₃)₂ hands one H to one Zr atom, and leaves with one of the surface's halogen atoms", "sort": "barrier of a ligand exchange", "process": "A model of a step in thermal atomic layer etching. Materials and reagents are varied systematically, so this pair needn't be a known or workable etch.", "equation": "F* + AlH(CH₃)₂ → H* + AlF(CH₃)₂", "notation": "A star marks what is bound to the surface. Each gas is the one written molecule, though some would condense or form dimers, as those of Al and Ga do strongly.", "surface": "fluorinated monoclinic ZrO₂(-111), with 18.0 F per nm². The reacting atom is one of the top Zr atoms, chosen for its bonds to F. It starts with 5 F and 3 O as neighbours, of which 1 F is terminal. Only paths that hand the ligand to that atom were searched.", "series": [{"series": "On fluorides and fluorinated surfaces, AlH(CH₃)₂ hands one H to a metal atom, and leaves with one of the surface's halogen atoms", "what_changes": "the surface", "here": "fluorinated monoclinic ZrO₂(-111), with 18.0 F per nm²"}, {"series": "On fluorinated monoclinic ZrO₂(-111), with 18.0 F per nm², a reagent hands one H to one Zr atom, and leaves with one of the surface's halogen atoms", "what_changes": "the reagent", "here": "AlH(CH₃)₂"}, {"series": "On fluorinated monoclinic ZrO₂(-111), with 18.0 F per nm², Al(CH₃)₂L hands one L to one Zr atom, and leaves with one of the surface's halogen atoms", "what_changes": "the ligand L", "here": "H"}], "method": {"slab": "The slab was cut from the bulk crystal, with 3 trilayers, of which the lowest is held. Some of the top layer's O were each exchanged for two F, at places that were sought with the learned potential PET-MAD and ranked in r²SCAN+rVV10. That layer is an oxyfluoride, with about a quarter of the F below the surface. Its back has the same ending, which is held too. For this record DFT relaxed all but the 48 held atoms of the slab's 132 (Zr₃₆O₄₈F₄₈), in a periodic cell of 11.97 by 12.18 Å at 114° (1.33 nm²) that is 27.5 Å high.", "dft": "Plane-wave PAW DFT, with a cutoff of 570 eV (around which the plane waves fade out), the Γ point alone, Gaussian smearing of 0.02 eV and a dipole correction. Each gas is one molecule in a box, at the same cutoff. Structures were converged on r²SCAN+rVV10's own forces, to 0.03 eV/Å unless a doubt says otherwise, by our optimiser, in which a learned potential only chooses the next point. Each energy is then a single point with a search for lower electronic states, magnetic ones included. The values in HSE06-D3(BJ), rev-vdW-DF2, RPBE and ωB97M-V are such single points on r²SCAN+rVV10's structures, and not those methods' own minima or saddles. RPBE has no dispersion term, so can put a state that dispersion binds, as it does a large adsorbed molecule, far too high.", "search": "Paths were searched with the potential PET-MAD (PET-MAD-S 1.6, learned from r²SCAN without spin), with D3(BJ) added. From 15 choices of reacting atoms it relaxed 243 poses with the bonds half made, tried to climb from 51 of them to saddles, and drove the bonds from 20 other starts, and found 29 paths, repeats included. The choices were of these sorts: Al goes to a terminal F of the same Zr atom; Al goes to a terminal F that isn't bonded to that Zr atom; Al goes to a bridging F of the same Zr atom; Al goes to a bridging F that isn't bonded to that Zr atom. 4 of the lowest paths were then tried in the DFT run that was kept. The record gives one that runs downhill from the gas if there is one, and otherwise the lowest, preferring those without side reactions. Each saddle has a negative curvature in DFT, and was followed down on both sides. A lower path, or another reaction altogether, may exist. Any barrier between the gas and the path's start wasn't searched for in DFT. Where a path's products lie above its saddle, it was ranked mostly by their energy in the potential. The potential also searched for deeper bound states, from about 30 starts in which the ligand had already passed. In r²SCAN+rVV10, none had a rise to the products over 0.1 eV above the path's largest.", "zero_point_terms": "They are harmonic, from the vibrations of 13 atoms at and around the reacting bonds, with all the others held.", "warnings": "The optimiser's points go through the program's interface for dynamics, which can warn of a trajectory's energy whenever the search jumps to an unrelated structure. A real change of electronic state at a given structure shows against its single point, and is then listed as a doubt."}, "known_errors": ["This sort missed our check against the temperatures at which chlorosilanes begin to exchange Cl for F on fluoride powders, which tests only an order. Over 14 cases, the path's highest point over the free reagent in r²SCAN+rVV10 put 16 of 22 like pairs (73%) in the measured order, where the mark was 75% and chance gives 50%. No other reagent or sort of surface was tested. Si(CH₃)₄, which doesn't react, lay above SiCl₄ on 5 of the 5 fluorides that have both values, where the mark was 5 of 6. No single step's measured barrier was found.", "A search with twice the effort and another seed led DFT to a highest saddle or a product over 0.1 eV lower in 8 of 28 repeated cases (by up to 1.19 eV), and to another sort of outcome in 3. On bare oxides alone, it found a lower one in 4 of 7. A finer k-mesh changed 14 cases' energies by 0.003 eV on average (0.4% of their mean size), and by at most 0.01.", "Molecules and crystals passed our check of the changes between like cases, against measured or tabulated enthalpies, which include the vibrations that these energies lack. r²SCAN+rVV10's mean errors, with their shares of the enthalpies' mean size, were 0.17 eV (5%) for 19 sublimations of halides, 0.10 eV (9%) for 13 gaseous dimers and adducts, 0.31 eV (33%) for 9 gas reactions that each exchange two to four F for Cl (half of it from InF₃ alone) and 0.33 eV (35%) for 4 reactions that form gaseous acetylacetonates. In the first two groups its values mostly lie above the enthalpies. On r²SCAN+rVV10's structures the four shares were 4, 8, 50 and 52% in HSE06-D3(BJ); 11, 10, 39 and 46% in rev-vdW-DF2; 43, 42, 41 and 53% in RPBE; 4, 5, 35 and 24% in ωB97M-V.", "Energies are electronic ones, extrapolated to no smearing, with no zero-point, thermal or entropy terms and no spin–orbit coupling. They hold for this slab and coverage, and the slab's size wasn't varied for this case."], "doubts": ["Some of these results are doubtful; see the notes after them."], "reacting_bonds": {"site_and_mechanism": "Al goes to a terminal F that isn't bonded to that Zr atom", "bonds_to_form": ["H134–Zr112", "Al133–F128"], "bonds_to_break": ["Al133–H134"]}, "outcome": "One saddle was found on the path. The step's largest rise is from the adsorbed complex to the products apart.", "values": [{"quantity": "barrier", "definition": "The energy of the saddle less that of the adsorbed complex. The path itself starts 0.58 eV above the latter, and no barrier between those two was calculated.", "eV": {"r²SCAN+rVV10": 0.82, "HSE06-D3(BJ)": 0.73, "rev-vdW-DF2": 0.67, "RPBE": 0.45, "ωB97M-V": 0.81}, "agreement": "The slab's 4 methods with dispersion span 0.15 eV, or 18% of r²SCAN+rVV10's value.", "zero_point_term_to_add_eV": {"r²SCAN+rVV10": 0.0}}, {"quantity": "saddle's energy from the gas", "definition": "The energy of the saddle less that of the reactants apart. It's negative where the saddle lies below the gas's level.", "eV": {"r²SCAN+rVV10": -0.9, "HSE06-D3(BJ)": -1.14, "rev-vdW-DF2": -0.82, "RPBE": -0.12, "ωB97M-V": -0.89}, "agreement": "The slab's 4 methods with dispersion agree on the sign, and span 0.32 eV, or 36% of r²SCAN+rVV10's value. RPBE, without dispersion, has the same sign as r²SCAN+rVV10.", "zero_point_term_to_add_eV": {"r²SCAN+rVV10": 0.11}}, {"quantity": "reverse barrier", "definition": "The energy of the saddle less that of the path's end.", "eV": {"r²SCAN+rVV10": 0.27, "HSE06-D3(BJ)": 0.26, "rev-vdW-DF2": 0.2, "RPBE": 0.18, "ωB97M-V": 0.23}, "agreement": "The slab's 4 methods with dispersion span 0.07 eV, or 26% of r²SCAN+rVV10's value.", "zero_point_term_to_add_eV": {"r²SCAN+rVV10": -0.03}}, {"quantity": "largest rise", "definition": "Each method's own largest rise from one state to a later one, between the reactants and the products, among the states that it calculated. In r²SCAN+rVV10 it's from the adsorbed complex to the products apart.", "eV": {"r²SCAN+rVV10": 2.47, "HSE06-D3(BJ)": 2.35, "rev-vdW-DF2": 2.04, "RPBE": 0.8, "ωB97M-V": 2.51}, "agreement": "The slab's 4 methods with dispersion span 0.47 eV, or 19% of r²SCAN+rVV10's value.", "zero_point_term_to_add_eV": {"r²SCAN+rVV10": -0.05}}, {"quantity": "adsorption energy", "definition": "The energy of the adsorbed complex less that of the reactants apart. It's negative where the gas binds. That state is a chemically bound adduct, with Al133–F128 formed. Only places near the reacting sites were searched.", "eV": {"r²SCAN+rVV10": -1.73, "HSE06-D3(BJ)": -1.87, "rev-vdW-DF2": -1.48, "RPBE": -0.57, "ωB97M-V": -1.7}, "agreement": "The slab's 4 methods with dispersion agree on the sign, and span 0.39 eV, or 23% of r²SCAN+rVV10's value. RPBE, without dispersion, has the same sign as r²SCAN+rVV10.", "zero_point_term_to_add_eV": {"r²SCAN+rVV10": 0.11}}, {"quantity": "reaction energy", "definition": "The energy of the products apart less that of the reactants apart. It's negative where the step releases energy. The surface after was relaxed from this path's end, and may not be in its lowest form.", "eV": {"r²SCAN+rVV10": 0.74, "HSE06-D3(BJ)": 0.48, "rev-vdW-DF2": 0.55, "RPBE": 0.23, "ωB97M-V": 0.8}, "agreement": "The slab's 4 methods with dispersion agree on the sign, and span 0.32 eV, or 43% of r²SCAN+rVV10's value. RPBE, without dispersion, has the same sign as r²SCAN+rVV10.", "zero_point_term_to_add_eV": {"r²SCAN+rVV10": 0.06}}, {"quantity": "reaction energy before anything leaves", "definition": "The energy of the path's end less that of the reactants apart.", "eV": {"r²SCAN+rVV10": -1.17, "HSE06-D3(BJ)": -1.41, "rev-vdW-DF2": -1.02, "RPBE": -0.31, "ωB97M-V": -1.12}, "agreement": "The slab's 4 methods with dispersion agree on the sign, and span 0.39 eV, or 33% of r²SCAN+rVV10's value. RPBE, without dispersion, has the same sign as r²SCAN+rVV10.", "zero_point_term_to_add_eV": {"r²SCAN+rVV10": 0.14}}, {"quantity": "desorption energy of what leaves", "definition": "The energy of the products apart less that of the path's end. It includes the surface's relaxation afterwards, and no barrier to it was searched for.", "eV": {"r²SCAN+rVV10": 1.92, "HSE06-D3(BJ)": 1.89, "rev-vdW-DF2": 1.57, "RPBE": 0.53, "ωB97M-V": 1.93}, "agreement": "The slab's 4 methods with dispersion agree on the sign, and span 0.36 eV, or 19% of r²SCAN+rVV10's value. RPBE, without dispersion, has the same sign as r²SCAN+rVV10.", "zero_point_term_to_add_eV": {"r²SCAN+rVV10": -0.08}}, {"quantity": "reaction energy once the surface has settled", "definition": "The same equation's energy, with the surface after in the lowest form that a separate search found for the ligand on that atom. It was relaxed by DFT, at a cutoff of 570 eV throughout, and no path to it was calculated. This record's doubts don't cover that form.", "eV": {"r²SCAN+rVV10": -0.02, "rev-vdW-DF2": -0.2, "RPBE": -0.51, "HSE06-D3(BJ)": -0.24, "ωB97M-V": -0.01}, "agreement": "The slab's 4 methods with dispersion agree on the sign, and span 0.23 eV."}], "rate_constants": {"about": "log₁₀ of rates in s⁻¹ over one saddle at one site, by harmonic transition-state theory. Each takes its method's energies, and r²SCAN+rVV10's quantum vibrations of the atoms that the zero-point terms cover, with those under 50 cm⁻¹ raised to that. The spread is that of the methods with dispersion. It isn't the whole error, since tunnelling, other paths, anharmonic motion and the other atoms' entropy are left out. None is given where a barrier is too low for the theory, or from a molecule that the method binds by under 3kT. They haven't been checked against measurements, and aren't rates of growth or etching.", "tables": [{"of": "From the adsorbed complex over the saddle. The molecule can desorb instead, so this doesn't rank gases by how readily they react. The products lie above this saddle, so the whole step can be far slower.", "rates": [{"celsius": 150, "log10_per_second": {"r²SCAN+rVV10": 2.6, "HSE06-D3(BJ)": 3.7, "rev-vdW-DF2": 4.5, "RPBE": 7.1, "ωB97M-V": 2.8}, "spread_in_decades": 1.9}, {"celsius": 250, "log10_per_second": {"r²SCAN+rVV10": 4.5, "HSE06-D3(BJ)": 5.4, "rev-vdW-DF2": 6.0, "RPBE": 8.1, "ωB97M-V": 4.6}, "spread_in_decades": 1.5}, {"celsius": 350, "log10_per_second": {"r²SCAN+rVV10": 5.7, "HSE06-D3(BJ)": 6.5, "rev-vdW-DF2": 7.0, "RPBE": 8.8, "ωB97M-V": 5.9}, "spread_in_decades": 1.3}]}, {"of": "Backwards from the path's end over the saddle. The molecule can desorb instead, so this doesn't rank gases by how readily they react.", "rates": [{"celsius": 150, "log10_per_second": {"r²SCAN+rVV10": 10.2, "HSE06-D3(BJ)": 10.2, "rev-vdW-DF2": 11.0, "RPBE": 11.2, "ωB97M-V": 10.6}, "spread_in_decades": 0.8}, {"celsius": 250, "log10_per_second": {"r²SCAN+rVV10": 10.7, "HSE06-D3(BJ)": 10.8, "rev-vdW-DF2": 11.4, "RPBE": 11.6, "ωB97M-V": 11.1}, "spread_in_decades": 0.7}, {"celsius": 350, "log10_per_second": {"r²SCAN+rVV10": 11.1, "HSE06-D3(BJ)": 11.2, "rev-vdW-DF2": 11.7, "RPBE": 11.8, "ωB97M-V": 11.5}, "spread_in_decades": 0.6}]}]}, "notes": ["The potential also found a route to the products apart with no saddle, whose top it puts at +0.6 eV, so the gas may be able to leave without crossing this one.", "The bond Al133–F128 is already made at the path's start, so the reagent is chemically bound there, and any barrier to that bond's forming is unknown.", "The first search's path had its top at -0.90 eV from the reactants apart in r²SCAN+rVV10, and a saddle at which none of the step's bonds was clearly changing. So the search was repeated from another seed. That gave a path whose saddles and end reach -0.90 eV, and whose reaction energy is +0.74 eV. It may have had no saddle, or a higher start. It was less sound or not clearly better, so this record gives the first. The first's reaction energy is +0.74 eV."], "states": {"about": "All of these are r²SCAN+rVV10's, unless a key names another method. An atom's number is its place in the cell, and a bonded neighbour is any atom within about 1.3 times the sum of the covalent radii, which at a saddle can be a mere contact. Energies count from the surface before the step, with any arriving gas far away. An imaginary wavenumber is from DFT's curvature along a direction that the optimiser's model gave, so its size is a lower limit. Stiff vibrations are the harmonic ones above 1300 cm⁻¹, of the atoms around the reacting bonds alone. A slab's gap and edges are those of the whole thin slab at its k-points, surface states and underside included, so they aren't the material's own. Where a molecule has no bound empty level, its LUMO is a state of its box. The dipole is the whole cell's, and is positive where its positive end is on top.", "in_order": [{"state": "the surface before the step", "is": "a minimum", "bonded_neighbours_Å": {"Zr112": "F131 1.89, F102 2.20, F118 2.23, F121 2.33, F117 2.41, O109 2.03, O88 2.17, O86 2.19", "F128": "Zr107 1.89"}, "bader_charges_e": {"Zr112": 2.78, "F128": -0.66}, "gap_eV": {"r²SCAN+rVV10": 4.72, "HSE06-D3(BJ)": 5.87}, "band_edges_from_the_vacuum_eV": {"r²SCAN+rVV10": {"highest_filled": -9.63, "lowest_empty": -4.91}, "HSE06-D3(BJ)": {"highest_filled": -10.51, "lowest_empty": -4.64}}, "dipole_e_Å": 0.02}, {"state": "the arriving gas", "is": "a molecule of AlC₂H₇", "lengths_Å": {"Al133–H134": 1.59}, "bonded_neighbours_Å": {"Al133": "H134 1.59, C139 1.95, C135 1.95", "H134": "Al133 1.59"}, "bader_charges_e": {"Al133": 2.32, "H134": -0.77}, "homo_lumo_gap_eV": {"r²SCAN+rVV10": 5.52, "HSE06-D3(BJ)": 6.16}}, {"state": "the adsorbed complex", "is": "a minimum off the path, the lowest that was found with the gas whole, which may lie at another site", "energy_eV": -1.73, "lengths_Å": {"Al133–H134": 1.7, "Al133–F128": 1.85, "H134–Zr103": 1.98}, "bonded_neighbours_Å": {"Zr103": "H134 1.98, O109 1.98, O82 2.10, O91 2.32, F124 2.04, F115 2.08, F94 2.15, F100 2.40", "F128": "Al133 1.85, Zr107 2.06", "Al133": "H134 1.70, F128 1.85, C135 1.94, C139 1.94", "H134": "Al133 1.70, Zr103 1.98"}, "bader_charges_e": {"Zr103": 2.7, "F128": -0.82, "Al133": 2.4, "H134": -0.68, "sum over the atoms from the gas": 0.24}, "gap_eV": {"r²SCAN+rVV10": 2.21, "HSE06-D3(BJ)": 3.12}, "dipole_e_Å": 0.08, "other_bonds_since_the_reactants": "Zr103–H134 formed, and Zr107–F125 parted"}, {"state": "the path's start", "is": "a minimum", "energy_eV": -1.15, "lengths_Å": {"H134–Zr112": 2.14, "Al133–F128": 1.83, "Al133–H134": 1.86}, "other_bonds_since_the_reactants": "Zr104–F121 and Zr107–H134 formed, and Zr107–F125, Zr108–F126 and Zr112–F121 parted"}, {"state": "the saddle", "is": "a saddle", "energy_eV": -0.9, "lengths_Å": {"H134–Zr112": 2.07, "Al133–F128": 1.78, "Al133–H134": 2.73}, "angles_deg": {"Al133–H134–Zr112": 137, "H134–Al133–F128": 66}, "imaginary_wavenumber_per_cm": 49, "bonded_neighbours_Å": {"Zr112": "F131 1.89, F118 2.19, F102 2.19, F117 2.39, O109 2.05, O86 2.21, O88 2.25, H134 2.07", "F128": "Al133 1.78, Zr107 2.19", "Al133": "F128 1.78, C135 1.92, C139 1.93", "H134": "Zr107 1.98, Zr112 2.07"}, "bader_charges_e": {"Zr112": 2.72, "F128": -0.86, "Al133": 2.4, "H134": -0.51}, "gap_eV": {"r²SCAN+rVV10": 3.0, "HSE06-D3(BJ)": 3.9}, "dipole_e_Å": 0.38, "other_bonds_since_the_reactants": "Zr104–F121 and Zr107–H134 formed, and Zr107–F125, Zr108–F126 and Zr112–F121 parted"}, {"state": "the path's end", "is": "a minimum", "energy_eV": -1.17, "lengths_Å": {"H134–Zr112": 2.06, "Al133–F128": 1.85, "Al133–H134": 2.8}, "bonded_neighbours_Å": {"Zr112": "F131 1.88, F102 2.19, F118 2.19, F117 2.37, O109 2.05, O86 2.22, O88 2.26, H134 2.06", "F128": "Al133 1.85, Zr107 2.15", "Al133": "F128 1.85, F121 1.90, C135 1.93, C139 1.93", "H134": "Zr107 1.94, Zr112 2.06"}, "bader_charges_e": {"Zr112": 2.71, "F128": -0.84, "Al133": 2.44, "H134": -0.48}, "gap_eV": {"r²SCAN+rVV10": 2.31, "HSE06-D3(BJ)": 3.21}, "dipole_e_Å": 0.07, "other_bonds_since_the_reactants": "Zr104–F121, Zr107–H134 and F121–Al133 formed, and Zr107–F125, Zr108–F126 and Zr112–F121 parted"}, {"state": "the surface after the step", "is": "a minimum", "lengths_Å": {"H134–Zr112": 2.06}, "stiff_vibrations_per_cm": [1367], "bonded_neighbours_Å": {"Zr112": "F131 1.88, F118 2.19, F102 2.21, F117 2.35, H134 2.06, O109 2.07, O86 2.25, O88 2.26", "H134": "Zr107 1.97, Zr112 2.06"}, "bader_charges_e": {"Zr112": 2.71, "H134": -0.48}, "gap_eV": {"r²SCAN+rVV10": 4.0, "HSE06-D3(BJ)": 4.97}, "band_edges_from_the_vacuum_eV": {"r²SCAN+rVV10": {"highest_filled": -9.16, "lowest_empty": -5.16}, "HSE06-D3(BJ)": {"highest_filled": -9.87, "lowest_empty": -4.9}}, "dipole_e_Å": -0.13, "other_bonds_since_the_reactants": "Zr104–F121 and Zr107–H134 formed, and Zr107–F125, Zr108–F126 and Zr112–F121 parted"}, {"state": "the leaving gas", "is": "a molecule of AlC₂H₆F", "lengths_Å": {"Al133–F128": 1.66}, "bonded_neighbours_Å": {"F128": "Al133 1.66", "Al133": "F128 1.66, C135 1.94, C139 1.94"}, "bader_charges_e": {"F128": -0.89, "Al133": 2.41}, "homo_lumo_gap_eV": {"r²SCAN+rVV10": 6.15, "HSE06-D3(BJ)": 6.7}}]}, "structures": {"about": "Positions in Å of the reacting groups and the atoms that hold them, with the vacuum along +z. The minima and saddles are r²SCAN+rVV10's. The slab is periodic in its plane, so two bonded atoms may be printed a cell apart.", "the path's start": "Zr107 7.79 2.05 14.58; Zr112 10.65 3.41 15.14; F121 6.51 3.13 15.84; F128 7.76 0.97 16.43; Al133 8.48 2.09 17.69; H134 8.79 3.09 16.15; C135 7.15 3.04 18.72; H136 6.15 2.64 18.55; H137 7.37 2.98 19.79; H138 7.11 4.10 18.46; C139 10.12 1.27 18.29; H140 10.58 1.92 19.04; H141 9.89 0.32 18.79; H142 10.90 1.06 17.55", "the saddle": "Zr107 7.77 2.07 14.60; Zr112 10.59 3.41 15.16; F121 6.43 2.99 16.05; F128 7.65 0.90 16.45; Al133 7.53 1.80 17.98; H134 8.69 3.19 15.94; C135 5.88 2.06 18.92; H136 4.99 1.74 18.39; H137 5.91 1.54 19.88; H138 5.76 3.12 19.14; C139 9.31 1.94 18.70; H140 9.60 2.97 18.90; H141 9.32 1.42 19.66; H142 10.10 1.50 18.09", "the path's end": "Zr107 7.78 2.07 14.63; Zr112 10.59 3.43 15.15; F121 6.34 2.97 16.28; F128 7.73 1.05 16.52; Al133 7.03 2.14 17.84; H134 8.67 3.26 15.88; C135 5.71 1.26 18.93; H136 4.68 1.52 18.68; H137 5.77 0.17 18.89; H138 5.88 1.57 19.97; C139 8.35 3.32 18.62; H140 8.47 4.29 18.13; H141 8.05 3.52 19.65; H142 9.35 2.88 18.66"}, "notes_on_the_results": {"doubts": ["The path's start lies 0.58 eV above the adsorbed complex. No path up to it was converged, so a higher saddle may lie there.", "At the path's start F121 has already moved 1.9 Å, and bonded to a new metal atom. That move's saddle wasn't sought, and may be the higher one.", "At the saddle none of the step's own bonds is clearly forming or breaking: each is either well beyond a bond's length or little changed by the unstable mode, in which H141 moves most. So it's either a very loose saddle or that of another motion on the way, such as a group's turning. Values that rest on it are this path's, and a better path may lie lower.", "DFT also converged a saddle 0.28 eV lower, on a proposed path that the kept run didn't follow. That may belong to only a part of the step or lead to a poorer product, or the barrier may be that much lower.", "This path leaves the surface 0.76 eV above its lowest form, so its reaction energy, and any rise to its products, overstate what the exchange has to cost."]}, "run_times": ["search for a molecule's low forms with the learned potential OrbMol-v2, 2 runs (10 atoms): 14 to 18 s each on 8 vCPUs (AMD EPYC, Intel Xeon).", "search for the step's paths with the learned potential PET-MAD and D3(BJ), 2 runs (142 atoms): 6,368 to 11,161 s each on 16 vCPUs (AMD EPYC, Intel Xeon).", "r²SCAN+rVV10 relaxation, with the learned potential PET-MAD choosing the steps, 16 runs (132 to 142 atoms): 41 to 181 s each on 16 vCPUs (AMD EPYC, AMD EPYC 9755, Intel Xeon, Intel Xeon 6975P-C).", "r²SCAN+rVV10 single point, with a search for lower electronic states, 22 runs (132 to 142 atoms): 85 to 236 s each on 16 vCPUs (AMD EPYC, AMD EPYC 9755, Intel Xeon, Intel Xeon 6975P-C).", "r²SCAN+rVV10 relaxation of a molecule in the DFT code, with the learned potential PET-MAD choosing the steps, 4 runs (10 atoms): 21 to 40 s each on 8 vCPUs (AMD EPYC, AMD EPYC 9755).", "r²SCAN+rVV10 single point of a molecule in the DFT code, with a search for lower electronic states, 6 runs (10 atoms): 26 to 62 s each on 8 vCPUs (AMD EPYC, AMD EPYC 9755).", "r²SCAN+rVV10 search for saddles and their ends in the DFT code, with the learned potential PET-MAD choosing the steps, 2 runs (142 atoms): 1,362 to 2,994 s each on 16 vCPUs (AMD EPYC, AMD EPYC 9755).", "rev-vdW-DF2 single point of a molecule in the DFT code, with a search for lower electronic states, 5 runs (10 atoms): 22 to 37 s each on 8 vCPUs (AMD EPYC, AMD EPYC 9755, Intel Xeon).", "RPBE single point of a molecule in the DFT code, with a search for lower electronic states, 5 runs (10 atoms): 12 to 24 s each on 8 vCPUs (AMD EPYC, AMD EPYC 9755, Intel Xeon).", "HSE06-D3(BJ) single point of a molecule in the DFT code, with a search for lower electronic states, 5 runs (10 atoms): 26 to 53 s each on 8 vCPUs (AMD EPYC, AMD EPYC 9755, Intel Xeon).", "ωB97M-V single point of a molecule in the DFT code, with a search for lower electronic states, 4 runs (10 atoms): 65 to 128 s each on 8 vCPUs (AMD EPYC, AMD EPYC 9755).", "rev-vdW-DF2 single point, with a search for lower electronic states, 3 runs (132 atoms): 43 to 84 s each on 16 vCPUs (AMD EPYC, Intel Xeon).", "RPBE single point, with a search for lower electronic states, 3 runs (132 atoms): 34 to 49 s each on 16 vCPUs (AMD EPYC).", "HSE06-D3(BJ) single point, with a search for lower electronic states, 2 runs (132 atoms): 19 to 21 s each on one H200.", "ωB97M-V single point, with a search for lower electronic states, 2 runs (132 atoms): 42 to 46 s each on one H200.", "rev-vdW-DF2 single points on 4 structures in the DFT code, with a search for lower electronic states, 2 runs (142 atoms): 229 to 417 s each on 16 vCPUs (AMD EPYC, AMD EPYC 9755).", "RPBE single points on 4 structures in the DFT code, with a search for lower electronic states, 2 runs (142 atoms): 276 to 280 s each on 16 vCPUs (AMD EPYC 9755).", "HSE06-D3(BJ) single points on 4 structures in the DFT code, with a search for lower electronic states, 2 runs (142 atoms): 77 to 79 s each on one H100.", "ωB97M-V single points on 4 structures in the DFT code, with a search for lower electronic states, 2 runs (142 atoms): 173 to 190 s each on one H100.", "r²SCAN+rVV10 force constants by finite differences in the DFT code, 9 runs (132 to 142 atoms): 139 to 1,712 s each on 16 vCPUs (AMD EPYC, AMD EPYC 9755, Intel Xeon 6975P-C).", "r²SCAN+rVV10 force constants by finite differences in the DFT code, 3 runs (10 atoms): 249 to 426 s each on 8 vCPUs (AMD EPYC, AMD EPYC 9755, Intel Xeon).", "search for bound states with the learned potential PET-MAD and D3(BJ) (142 atoms): 353 s on 16 vCPUs (AMD EPYC).", "search for low forms with the learned potential PET-MAD and D3(BJ) (132 atoms): 1,360 s on 16 vCPUs (Intel Xeon).", "HSE06-D3(BJ) single point, with a search for lower electronic states (132 atoms): 20 s on one H100.", "ωB97M-V single point, with a search for lower electronic states (132 atoms): 62 s on one H100.", "r²SCAN+rVV10 relaxation of a molecule in the DFT code, with the learned potential OrbMol-v2 choosing the steps, 2 runs (10 atoms): 28 to 42 s each on 16 vCPUs (AMD EPYC).", "a run of the DFT code that needed more memory (10 atoms): 49 s on 8 vCPUs (AMD EPYC).", "ωB97M-V single point of a molecule in the DFT code, with a search for lower electronic states (10 atoms): 19 s on one H200."]}